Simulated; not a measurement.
{"formula": "MgPt7Sb2P2", "space_group": "I4/mmm", "property": "optical response and colour of a metal", "method": {"name": "r²SCAN", "program": "dft", "known_error": "In our tests on 21 metals, its reflectance near 633 nm missed the measured one by 4 percentage points in the median, but by 19 to 28 in copper, TiN and AuAl₂, and in an earlier test by 38 in VN."}, "notes": ["The spectrum is that of independent particles, without local fields or spin–orbit coupling. The free electrons' damping isn't calculated, but taken as 0.1 eV. The transitions between bands are smeared by 0.1 eV, and their lifetimes, which would smooth peaks and dips, are left out.", "A reflectance is a flat surface's at normal incidence, and the colour is that of its mirror reflection in daylight. They and ε are means over polarisations. The film is free-standing and has that mean ε, and the sunlight is AM1.5G. The sphere is far smaller than the wavelength, and a value for a range is a mean over photon energy. The dip is the lowest clear local minimum from 390 to 750 nm, and its place is only rough.", "The lowest plasmon is taken as the first energy at which ε₁ rises through zero with an ε₂ under 2, or under 5 if that zero is sharp. The strongest peak of energy loss can lie far higher. Over 8 eV ε₁ often grazes zero, so the plasmon can be many eV wide, and another zero could have counted. Its energy hasn't been tested against measurement."], "values": {"unscreened_plasma_energy_of_free_electrons_eV": 4.28, "least_unscreened_plasma_energy_over_polarisations_eV": 3.25, "polarisation_of_plasmon_and_onset": "across c", "lowest_plasmon_eV": 17.0, "interband_onset_eV": null, "reflectance_percent": {"450 nm": 62, "550 nm": 63, "633 nm": 58, "650 nm": 56}, "permittivity_at_633_nm": {"ε1": 1.7, "ε2": 32}, "dip_in_reflectance": {"wavelength_nm": 690, "reflectance_percent": 53}, "interband_ε2": {"0.5 eV": 82, "0.75 eV": 50, "1 eV": 45, "1.25 eV": 36, "1.5 eV": 27, "2 eV": 33, "3 eV": 13, "5 eV": 5.9}, "colour_CIELAB": {"L*": 83, "a*": -3, "b*": 1, "C*": 3}, "sunlight_absorbed_by_an_opaque_piece_percent": 37, "daylight_through_a_10_nm_film_percent": 16, "width_of_hyperbolic_range_eV": 0.0, "absorption_of_a_small_sphere_in_water_um2_per_um3": {"400 to 700 nm": 12, "700 to 1350 nm": 4.9}, "mean_interband_ε2_from_800_to_2500_nm": 45}, "structure": {"cell": {"a": 3.882, "c": 29.068}, "sites": [["Mg", "2a", 0, 0, 0], ["Pt", "2b", 0, 0, 0.5], ["Pt", "4e", 0, 0, 0.304], ["Pt", "8g", 0, 0.5, 0.0715], ["Sb", "4e", 0, 0, 0.2109], ["P", "4e", 0, 0, 0.3838]], "relaxed_in": "r²SCAN", "starting_structure": "a calculated one from the Alexandria database"}, "ground_state": {"method": "r²SCAN", "program": "dft", "energy_above_hull_meV_per_atom": 7, "magnetic_order": "none"}, "notes_on_the_results": {"notes": ["The free electrons' plasma energy is 4.28 eV (4.7 across c and 3.3 along c). The plasmon is given for light polarised across c, where the crystal conducts best. That polarisation's ε₁ first rises through zero at 1.70 eV, but with an ε₂ of 29 that is too damped to count as a plasmon. The lowest zero that is sharp, or has little loss, is the plasmon at 17.00 eV.", "Up to 8 eV, the mean ε₂ of the transitions between bands has a local peak of 33 at 2.0 eV. For light polarised across c, the ε₂ of the transitions between bands is already over 1 at 0.3 eV, the lowest energy that is looked at, so no onset is given. A clear window, in which it stays under 1 just above the plasmon, is looked for only where the plasmon lies under 5 eV.", "At 633 nm, by axis, ε is −1.6 + 41i across c and 8.4 + 15i along c. Depending on the polarisation, it reflects 65% across c and 44% along c, a contrast of 22 points by the unrounded values.", "Between 0.5 and 5 eV, a small sphere of it in water absorbs with its most prominent peak at 1.70 eV, where its cross-section for each volume is 8.7 μm² per μm³ and ε is 0.20 + 12i. By 5 eV that cross-section has risen further, to 91. The sphere's plasmon needs ε₁ near −3.5 and a small ε₂.", "From 4.01 eV to 5.58 eV, ε₁ is negative for one polarisation and positive for another, and that is the widest of several such stretches. But to count as hyperbolic it has to be larger in size than ε₂ in both, and no such range is 0.05 eV wide. Within that stretch it comes nearest at 4.16 eV, where ε is −4.7 + 7.4i across c and 1.2 + 8.9i along c."]}, "run_times": {"this_property": ["r²SCAN single point with independent-particle optics (12 atoms, 256 k-points, 128-point k-mesh for the optics, 191 bands, k·p interpolation between the k-points): 2.4 min on 4 vCPUs (AMD EPYC)."]}}